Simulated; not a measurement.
{"formula": "Y2Au6Al", "space_group": "P-3m1", "property": "orbital make-up of the electronic states", "method": {"name": "r²SCAN, with Löwdin's projections of the states", "program": "our DFT code", "known_error": "In our tests on 61 crystals, our DFT code and VASP agreed within 0.05 eV on a centre and 1 point on a share nine times in ten, but another choice of orbitals often changes a share by 10 to 60% of itself, and typically moves a centre by 0.1 eV, or by 0.3 for an early metal's d and 0.7 for a metal's p."}, "notes": ["Our DFT code projects the states on free atoms' orbitals, made orthogonal by Löwdin's method, and our own script averages over energy, so counts and shares are approximate.", "A shell's centre is the mean energy of the middle 80% of its filled states, over all its element's atoms, and its marks are the means around their 10% and 90% points. Its count includes its share of the bonds, so a formally empty shell has one too.", "Energies are from the Fermi level, and states are counted down to −12 eV, or −17 for Y 4d and Al 3p. A shell may have gaps between its marks, so its centre is a mean and needn't be a level. Weight in a distant band can pull a mark far out, and the centre too.", "Densities of states are of both spins, and are converged to about 5%, except beside narrow peaks and in dips. Those at the Fermi level are averaged over about 0.1 eV, so beside a steep edge they take in its tail.", "The rest of the states lies in shells that aren't named, such as most elements' outer s, or in no orbital, as between the atoms. Most metals' empty p shells aren't projected on, so their neighbours' counts and shares take in part of that weight.", "The d shell of Y is wide enough to take in part of the neighbours' states, so its weight in the filled states and at the Fermi level can be too high.", "These states are calculated without spin–orbit coupling, which would split Au 5d."], "values": {"filled_shells": {"Y 4d": {"electrons_per_atom": 2.0, "centre_eV": -3.16, "lower_mark_eV": -6.6, "upper_mark_eV": -0.3}, "Au 5d": {"electrons_per_atom": 9.7, "centre_eV": -4.99, "lower_mark_eV": -6.4, "upper_mark_eV": -3.4}, "Al 3p": {"electrons_per_atom": 2.6, "centre_eV": -3.85, "lower_mark_eV": -7.0, "upper_mark_eV": -0.7}}, "states_at_the_fermi_level_per_eV_per_atom": 0.37, "mean_states_per_eV_per_atom_in_ranges_from_the_fermi_level": {"−1.5 to 0 eV": 0.37, "−0.3 to 0 eV": 0.33, "0 to 0.3 eV": 0.47, "0 to 1.5 eV": 0.57}, "shares_at_the_fermi_level_percent": {"Y 4d": 41, "Au 5d": 13, "Al 3p": 11, "the rest": 35}, "states_at_the_fermi_level_per_eV_per_atom_of_its_element": {"Y 4d": 0.67, "Au 5d": 0.071, "Al 3p": 0.37}}, "structure": {"cell": {"a": 6.073, "c": 5.638}, "sites": [["Y", "2d", "1/3", "2/3", 0.1588], ["Au", "6i", 0.178, 0.822, 0.6917], ["Al", "1a", 0, 0, 0]], "relaxed_in": "r²SCAN", "starting_structure": "a calculated one from the Alexandria database"}, "ground_state": {"method": "r²SCAN", "program": "our DFT code", "energy_above_hull_meV_per_atom": 57, "magnetic_order": "none"}, "notes_on_the_results": {"notes": ["Within 1.5 eV of the Fermi level the density of states, per eV and atom and averaged over about 0.1 eV, is highest (0.71) at +0.95 eV. Within 1.5 eV of the Fermi level it is lowest (0.32) at −0.20 eV."]}, "run_times": {"this_property": ["Our DFT code, r²SCAN single point with density of states (9 atoms, 7×7×7 k-mesh, 2,028-point k-mesh for the density of states): 20 s on 16 vCPUs (Intel Xeon)."]}}